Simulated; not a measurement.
{"material": "amorphous Si₈₆Zr₁₄ oxynitride with 56% N", "nominal_atomic_percent": {"N": 34.15, "O": 26.83, "Si": 33.56, "Zr": 5.46}, "how_its_cells_were_made": "The learned potential PET-MAD-S 1.6 cooled 6 melts of about 100 atoms (starting temperature 3500 to 4200 K) at 78 to 92 K/ps, with its pressure corrected to DFT's, to 45% of their starting temperature, and then to 300 K in a few ps. VASP, in r²SCAN+rVV10 without spin, then relaxed each glass's atoms and volume at 0 K. Springs kept the hot anions from pairing. So fast a quench leaves more disorder than a real glass has, and the composition may really crystallise or unmix.", "cell": "Number 2 of 6. One cell's values scatter about the glass's.", "atoms_in_the_cell": {"N": 34, "O": 27, "Si": 33, "Zr": 6}, "structure": {"method": "A learned potential's quench, last relaxed in r²SCAN+rVV10 by our DFT code.", "cubic_cell_side_angstrom": 10.728, "positions_angstrom": {"N": [[9.53, 1.15, 7.7], [1.19, 2.25, 0.97], [0.47, 0.34, 5.47], [1.75, 10.08, 0.5], [0.62, 8.09, 5.98], [3.87, 1.3, 1.62], [2.69, 8.19, 9.03], [3.45, 6.18, 7.8], [1.3, 3.18, 8.33], [8.37, 9.9, 9.41], [3.16, 1.36, 9.86], [1.15, 9.66, 3.41], [2.06, 1.42, 6.95], [5.92, 10.19, 6.65], [6.8, 1.79, 8.24], [0.53, 10.35, 8.65], [7.93, 8.34, 6.0], [8.53, 3.61, 6.78], [4.14, 3.19, 8.03], [2.45, 4.26, 6.08], [5.22, 0.91, 4.04], [0.65, 5.98, 7.87], [4.87, 6.73, 10.11], [7.42, 9.54, 1.43], [2.47, 7.3, 4.3], [6.4, 4.65, 8.4], [1.83, 5.32, 10.05], [5.86, 8.15, 8.24], [9.41, 3.23, 1.48], [10.12, 5.6, 5.38], [9.61, 0.67, 0.16], [10.08, 8.93, 1.29], [10.26, 5.78, 0.98], [8.42, 7.53, 0.12]], "O": [[1.46, 7.63, 1.73], [10.04, 4.08, 9.74], [5.44, 2.86, 10.34], [8.01, 7.64, 3.23], [6.36, 6.89, 1.39], [7.26, 5.66, 5.83], [5.52, 5.75, 3.71], [0.37, 7.92, 9.91], [4.95, 4.83, 5.99], [4.69, 4.95, 1.39], [2.83, 9.82, 5.47], [5.39, 7.52, 5.61], [0.11, 3.01, 5.67], [8.84, 3.41, 4.09], [7.7, 4.85, 0.05], [8.39, 6.19, 8.07], [6.86, 3.94, 2.51], [7.59, 1.53, 2.43], [2.61, 1.55, 4.18], [6.79, 9.87, 4.1], [5.63, 0.28, 10.62], [4.35, 3.37, 3.38], [3.91, 7.4, 1.97], [2.21, 5.3, 2.56], [10.3, 1.05, 2.81], [7.55, 1.32, 5.65], [9.29, 9.77, 4.13]], "Si": [[0.96, 9.18, 1.78], [8.17, 3.04, 2.68], [5.37, 4.46, 2.77], [4.31, 7.46, 8.71], [1.43, 9.21, 9.66], [7.63, 7.86, 1.64], [1.73, 8.72, 4.82], [10.58, 10.65, 3.94], [5.78, 3.13, 8.72], [2.28, 1.0, 0.62], [6.29, 0.33, 5.24], [10.09, 7.4, 0.43], [6.27, 8.52, 6.59], [2.55, 6.89, 2.7], [9.54, 4.0, 5.42], [10.31, 1.75, 1.31], [8.08, 1.97, 7.09], [5.77, 5.99, 5.27], [0.34, 0.54, 7.17], [4.0, 1.81, 3.35], [7.6, 4.94, 7.28], [2.2, 0.57, 5.4], [2.02, 6.56, 8.79], [4.61, 1.56, 0.04], [9.67, 0.28, 9.2], [4.83, 6.52, 1.0], [3.8, 4.63, 7.08], [8.8, 9.81, 0.44], [0.64, 4.61, 8.96], [1.4, 3.1, 6.6], [8.05, 8.81, 4.38], [9.21, 4.56, 0.37], [2.77, 2.26, 8.47]], "Zr": [[1.42, 6.04, 5.67], [1.22, 4.51, 1.08], [6.95, 6.38, 9.72], [9.64, 7.2, 6.65], [6.21, 0.21, 2.24], [6.5, 10.42, 8.79]]}}, "density": {"method": "The volume that VASP's r²SCAN+rVV10 gave after the learned potential's quench.", "known_error": "It was 4% from the measured density (root mean square) in 45 oxide glasses and dense films.", "g_per_cm3": 3.2}, "thermal_conductivity": {"method": "Calculated by the harmonic theory of Allen and Feldman, in r²SCAN+rVV10 without spin, by our plane-wave PAW DFT code. That relaxed the cell's atoms again at its volume, to 0.003 eV/Å, and found its force constants by perturbation theory, at 500 eV and Γ. They were interpolated to 4×4×4 wavevectors, with the long-ranged forces of the Born charges. A mode's diffusivity sums its couplings to the others by the heat flux, and we gave that sum's delta function a Gaussian's standard deviation of 1.6 meV, which is four spacings of the lower half of the modes. The modes have Bose–Einstein statistics, and the structure is frozen at every temperature. Anharmonicity, the long free paths of sound waves, any electrons' heat and a film's interfaces are left out.", "known_error": "It usually reads low, and it failed its check on films. For about 55 bulk oxide glasses at room temperature, it gave a median 0.8 of the measured value, and 0.65 to 1.1 for eight in ten. About a quarter of those were measured as diffusivities, which we multiplied by our own heat capacities. For 19 oxide and nitride films the median was 0.8 too, but that range was 0.5 to 1.6, and it predicted the changes between one laboratory's films no better than assuming none. In–Zn and In–Ga–Zn oxides read 0.45 to 0.75, and no oxide of Hf or Zr could be checked. Other temperatures are nearly unchecked, and the cold values can be much lower still, as Si₃N₄'s was at 100 K.", "at_300_k_w_per_m_k": 1.02, "along_x_y_and_z_at_300_k_w_per_m_k": [1.02, 1.01, 1.04], "by_temperature_w_per_m_k": {"100 K": 0.427, "150 K": 0.646, "200 K": 0.808, "250 K": 0.929, "300 K": 1.02, "400 K": 1.15, "500 K": 1.23, "600 K": 1.28}}, "dielectric_response": {"method": "Perturbation theory in r²SCAN+rVV10 by our DFT code, on a shifted 2×2×2 mesh, with the ions' part from the harmonic modes at Γ. One soft mode can dominate that part in a cell.", "known_error": "These weren't themselves checked against measurements. In 356 oxide cells both constants were a median 2% above those of a method in VASP, whose static constant erred by about 25% against measured oxides. That one was 1.6 to 1.8 times too high for five of nine films with much La or Zr, and only 0.4 to 0.6 of the four highest measured constants, those of Nb₂O₅, SrTa₂O₆, LaLuO₃ and a bismuth borate.", "electronic_dielectric_constant": 3.67, "static_dielectric_constant": 8.62, "mean_born_charges_e": {"N": -2.42, "O": -1.96, "Si": 3.32, "Zr": 4.3}}, "run_times": ["r²SCAN+rVV10 relaxation, perturbation theory with a field and Allen–Feldman sums in our DFT code (100 atoms): 394 s on 16 vCPUs (AMD EPYC)."]}